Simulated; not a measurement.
{"formula": "Pd2InGa5", "space_group": "Immm", "property": "electric field gradients and quadrupole couplings", "method": {"name": "r²SCAN", "program": "our DFT code", "known_error": "In our tests on 74 crystals, 83 quadrupole couplings of various elements lay typically 10% from the measured ones, and within 25% four times in five, though small ones can be far off."}, "notes": ["The gradients are for atoms at rest. Vzz is the tensor's principal value of largest size. A coupling is the size of eQVzz/h, for the isotope's tabulated quadrupole moment Q (Stone, IAEA, INDC(NDS)-0833, 2021). A site's number counts its element's sites in the structure's order.", "Spin–orbit coupling is left out, which can move the gradients at and beside In. In our tests it moved some heavy elements' by next to nothing, and Bi's in Bi₂Se₃ by over half.", "The gradient at Pd is what is left of large parts that cancel. In our repeats of gradients over 0.3 × 10²¹ V/m² that passed our other checks, our DFT code's and VASP's sizes differed by over a quarter at 3 of 36 sites of Pd and 12 of 55 of Pt."], "caution": "Some of these results are doubtful; see the notes after them.", "values": {"sites": {"Pd": {"Vzz_1e21_V_per_m2": -4.45, "asymmetry": 0.6, "isotope": "105Pd", "quadrupole_coupling_size_MHz": 71.0, "highest_NQR_line_MHz": 20.1}, "In": {"Vzz_1e21_V_per_m2": 21.8, "asymmetry": 0.24, "isotope": "115In", "quadrupole_coupling_size_MHz": 407, "highest_NQR_line_MHz": 67.6}, "Ga1": {"Vzz_1e21_V_per_m2": -9.22, "asymmetry": 0.23, "Vzz_axis": "along c (towards a neighbouring Pd)", "isotope": "69Ga", "quadrupole_coupling_size_MHz": 38.1, "highest_NQR_line_MHz": 19.2}, "Ga2": {"Vzz_1e21_V_per_m2": -4.06, "asymmetry": 0.04, "Vzz_axis": "towards a neighbouring Pd", "isotope": "69Ga", "quadrupole_coupling_size_MHz": 16.8, "highest_NQR_line_MHz": 8.39}}}, "structure": {"cell": {"a": 3.743, "b": 8.148, "c": 9.154}, "sites": [["Pd", "4i", 0, 0, 0.2262], ["In", "2b", 0, 0.5, 0.5], ["Ga", "2c", 0.5, 0.5, 0], ["Ga", "8l", 0, 0.3089, 0.15]], "relaxed_in": "r²SCAN", "starting_structure": "a calculated one from the Alexandria database"}, "ground_state": {"method": "r²SCAN", "program": "our DFT code", "energy_above_hull_meV_per_atom": 60, "magnetic_order": "none"}, "notes_on_the_results": {"notes": ["By Löwdin's projections, Ga1's p orbital along the axis of Vzz holds 0.81 electrons, and the two across it 0.63 each on average; Ga2's p orbital along the axis of Vzz holds 0.73 electrons, and the two across it 0.65 each on average. These counts move charge from anions to cations, so they compare only between sites with like neighbours, and to about 0.03 electron. In our tests an imbalance of under 0.2 electron followed the gradient poorly.", "At Pd and In, a coarser mesh of k-points may change the gradient by up to a quarter, or by 0.04 × 10²¹ V/m² where it is small."]}, "run_times": {"this_property": ["Our DFT code, r²SCAN single point with electric field gradients, 2 runs (8 atoms): 16 s (1,536 k-points) and 26 s (3,000 k-points) on 16 vCPUs (AMD EPYC).", "Our DFT code, r²SCAN single point (8 atoms, 640 k-points): 34 s on 4 vCPUs (AMD EPYC).", "Together these used 13 vCPU-minutes."]}}